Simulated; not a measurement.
{"formula": "Ni", "space_group": "Fm-3m", "property": "phonon-limited electrical resistivity", "method": {"name": "Harmonic phonons and their coupling to each spin's electrons by linear response in PBEsol, without spin–orbit coupling, and then the Boltzmann equation with the spins held in the ground state's order, whose result our own script scales to the converged plasma energies", "program": "dft", "known_error": "It leaves out magnons and disorder of the spins, and in our tests it gave 0.24 to 0.79 times the measured resistivities of seven magnets that are ordered at 300 K, and Fe's current a polarisation of 21%, against 77% measured in a film (arXiv:2412.20531)."}, "notes": ["The mesh of phonons stands for a supercell 12 Å wide.", "The current is shared between the spins by Ziman's formula, as if only phonons scattered, and no collision flipped a spin.", "Magnons and disorder of the spins are left out. They add to the resistivity and mix the two spins' currents, the more so the nearer the ordering temperature is, which isn't calculated here.", "A magnet's phonons are interpolated plainly, with no correction from the mesh for the Fermi surface, which can put λ a fifth or more off.", "These numbers are for spins that are held in order, which can itself make directions differ. If the real crystal orders only below 300 K, or not at all, then at 300 K its current isn't polarised, and any disordered moments may scatter more than the phonons do.", "It's in PBEsol since the DFT code's linear response in r²SCAN doesn't take magnets.", "The remaining notes are on the crystal's structure and ground state.", "r²SCAN can give a metal moments that are too large, or that the real one lacks, and can choose the wrong order."], "caution": "Some of these results are doubtful; see the notes after them.", "values": {"resistivity_300K_microohm_cm": 1.7, "current_weighted_mean_free_path_300K_nm": 70, "currents_spin_polarisation_towards_the_majority_percent": 73, "carriers_by_spin": {"majority": {"plasma_energy_eV": 5.1, "states_at_fermi_level_per_eV_per_atom": 0.17, "electron_phonon_coupling_lambda": 0.053, "transport_electron_phonon_coupling": 0.052}, "minority": {"plasma_energy_eV": 5.2, "states_at_fermi_level_per_eV_per_atom": 1.44, "electron_phonon_coupling_lambda": 0.31, "transport_electron_phonon_coupling": 0.34}}}, "measured": ["The measured Curie temperature is about 631 K, by ac calorimetry, on a single crystal (Connelly et al., Physical Review B, 1971).", "The measured resistivity is 7.04 μΩ cm, at 295 K (quoted by Milosevic et al., IEEE Transactions on Electron Devices, 2019).", "A measured resistivity includes scattering by defects, and in a magnet by spins.", "Measured: resistivity 6.84 μΩ cm (fcc, 293 K).", "Measured: resistivity 6.8 μΩ cm (pure).", "Measured: resistivity 6.85 μΩ cm (298 K, conductivity)."], "structure": {"cell": {"a": 3.478}, "sites": [["Ni", "4a", 0, 0, 0]], "relaxed_in": "r²SCAN", "starting_structure": "a calculated one from the Open Quantum Materials Database"}, "ground_state": {"method": "r²SCAN", "program": "dft", "energy_above_hull_meV_per_atom": 0, "magnetic_order": "ferromagnetic"}, "notes_on_the_results": {"notes": ["The values aren't for the structure given, but for the one to which it relaxes again in PBEsol, where its volume is 1.3% smaller. The moments within its atoms' spheres are 18% below the ground state's, and its net moment is 0.62 μB per formula unit, against the ground state's 0.74.", "Any mean free path isn't scaled to the converged plasma energies, and its convergence wasn't checked. With an eighth of the points on the mesh for the Fermi surface, the resistivity differs by 5%. For any spin that carries much of the current, the full mesh's density of states is within 3% of the converged one. The phonons' own mesh wasn't refined. At q = (0, 0, 0.25), q = (0.5, 0.5, 0) and q = (1, 0, 0.25) in the reciprocal axes of the cell that is given, where a distortion would double the magnetic cell, the phonons are merely interpolated, so an instability there could be missed.", "The remaining notes are on the crystal's structure and ground state.", "The crystal's relaxation began in space group Im-3m with 1 atom in the primitive cell, and didn't keep that symmetry.", "Only estimates put some other structures of this formula higher, so one may still be lower. They rest partly on a stored DFT result in the DFT code's r²SCAN, and partly on a structure that a learned potential relaxed, and DFT didn't."]}, "run_times": {"this_property": ["PBEsol single point (4 atoms, 196 k-points, spin-polarised): 6 s on 4 vCPUs (AMD EPYC).", "PBEsol relaxation (4 atoms, 864 k-points, spin-polarised, 5 steps): 14 s on 4 vCPUs (AMD EPYC).", "PBEsol relaxation (4 atoms, 5,054 k-points, spin-polarised, 5 steps): 15 s on 16 vCPUs (AMD EPYC).", "PBEsol DFPT electron–phonon coupling with its ground state and Boltzmann resistivity (4 atoms, 972 k-points, 36-point q-mesh, 18,432-point fine k- and q-mesh, spin-polarised): 31 min on 60 vCPUs (AMD EPYC).", "Together these used 32 vCPU-hours."]}}